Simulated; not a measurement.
{"formula": "SrMoO3(SeO3)", "space_group": "P-1", "property": "electric field gradients and quadrupole couplings", "method": {"name": "r²SCAN", "program": "dft", "known_error": "In our tests on 74 crystals, 83 quadrupole couplings of various elements lay typically 10% from the measured ones, and within 25% four times in five, though small ones can be far off."}, "notes": ["The gradients are for atoms at rest. Vzz is the tensor's principal value of largest size. A coupling is the size of eQVzz/h, for the isotope's tabulated quadrupole moment Q (Stone, IAEA, INDC(NDS)-0833, 2021). A site's number counts its element's sites in the structure's order.", "The remaining notes are on the crystal's structure and ground state.", "The gap in r²SCAN is typically 20 to 30% too narrow, by our tests."], "caution": "Some of these results are doubtful; see the notes after them.", "values": {"sites": {"Sr1": {"Vzz_1e21_V_per_m2": 4.34, "asymmetry": 0.25, "isotope": "87Sr", "quadrupole_coupling_size_MHz": 32.0, "highest_NQR_line_MHz": 5.31}, "Sr2": {"Vzz_1e21_V_per_m2": -1.71, "asymmetry": 0.64, "isotope": "87Sr", "quadrupole_coupling_size_MHz": 12.6, "highest_NQR_line_MHz": 2.03}, "Mo1": {"Vzz_1e21_V_per_m2": -4.87, "asymmetry": 0.99, "isotope": "95Mo", "quadrupole_coupling_size_MHz": 2.59, "highest_NQR_line_MHz": 0.687}, "Mo2": {"Vzz_1e21_V_per_m2": 6.68, "asymmetry": 0.31, "isotope": "95Mo", "quadrupole_coupling_size_MHz": 3.55, "highest_NQR_line_MHz": 1.05}, "Se1": {"Vzz_1e21_V_per_m2": -37.1, "asymmetry": 0.19}, "Se2": {"Vzz_1e21_V_per_m2": -37.5, "asymmetry": 0.17}, "O1": {"Vzz_1e21_V_per_m2": 14.3, "asymmetry": 0.25, "Vzz_axis": "towards a neighbouring Se", "isotope": "17O", "quadrupole_coupling_size_MHz": 8.88, "highest_NQR_line_MHz": 2.63}, "O2": {"Vzz_1e21_V_per_m2": 14.3, "asymmetry": 0.02, "Vzz_axis": "towards a neighbouring Se", "isotope": "17O", "quadrupole_coupling_size_MHz": 8.84, "highest_NQR_line_MHz": 2.65}, "O3": {"Vzz_1e21_V_per_m2": 13.8, "asymmetry": 0.25, "Vzz_axis": "towards a neighbouring Se", "isotope": "17O", "quadrupole_coupling_size_MHz": 8.57, "highest_NQR_line_MHz": 2.54}, "O4": {"Vzz_1e21_V_per_m2": 13.9, "asymmetry": 0.04, "Vzz_axis": "towards a neighbouring Se", "isotope": "17O", "quadrupole_coupling_size_MHz": 8.59, "highest_NQR_line_MHz": 2.57}, "O5": {"Vzz_1e21_V_per_m2": 5.47, "asymmetry": 0.25, "Vzz_axis": "along b", "isotope": "17O", "quadrupole_coupling_size_MHz": 3.39, "highest_NQR_line_MHz": 1.0}, "O6": {"Vzz_1e21_V_per_m2": 4.28, "asymmetry": 0.38, "Vzz_axis": "at 79° to its shortest bond (to Mo)", "isotope": "17O", "quadrupole_coupling_size_MHz": 2.65, "highest_NQR_line_MHz": 0.773}, "O7": {"Vzz_1e21_V_per_m2": 13.4, "asymmetry": 0.24, "Vzz_axis": "towards a neighbouring Se", "isotope": "17O", "quadrupole_coupling_size_MHz": 8.29, "highest_NQR_line_MHz": 2.46}, "O8": {"Vzz_1e21_V_per_m2": 2.26, "asymmetry": 0.06, "Vzz_axis": "at 83° to its shortest bond (to Mo)", "isotope": "17O", "quadrupole_coupling_size_MHz": 1.4, "highest_NQR_line_MHz": 0.419}, "O9": {"Vzz_1e21_V_per_m2": 13.2, "asymmetry": 0.19, "Vzz_axis": "towards a neighbouring Se", "isotope": "17O", "quadrupole_coupling_size_MHz": 8.17, "highest_NQR_line_MHz": 2.43}, "O10": {"Vzz_1e21_V_per_m2": 5.12, "asymmetry": 0.14, "Vzz_axis": "along b", "isotope": "17O", "quadrupole_coupling_size_MHz": 3.17, "highest_NQR_line_MHz": 0.948}, "O11": {"Vzz_1e21_V_per_m2": 3.15, "asymmetry": 0.76, "Vzz_axis": "at 78° to its shortest bond (to Mo)", "isotope": "17O", "quadrupole_coupling_size_MHz": 1.95, "highest_NQR_line_MHz": 0.537}, "O12": {"Vzz_1e21_V_per_m2": 3.73, "asymmetry": 0.36, "Vzz_axis": "at 82° to its shortest bond (to Mo)", "isotope": "17O", "quadrupole_coupling_size_MHz": 2.31, "highest_NQR_line_MHz": 0.676}}}, "structure": {"cell": {"a": 6.861, "b": 7.229, "c": 10.826, "alpha": 80.73, "beta": 78.49, "gamma": 89.42}, "sites": [["Sr", "2i", 0.1571, 0.2111, 0.1537], ["Sr", "2i", 0.2606, 0.3604, 0.488], ["Mo", "2i", 0.3345, 0.0553, 0.7936], ["Mo", "2i", 0.3335, 0.5496, 0.8022], ["Se", "2i", 0.1214, 0.6918, 0.2143], ["Se", "2i", 0.2178, 0.8571, 0.528], ["O", "2i", 0.012, 0.109, 0.8051], ["O", "2i", 0.0187, 0.1817, 0.393], ["O", "2i", 0.0216, 0.4781, 0.8228], ["O", "2i", 0.0817, 0.6304, 0.3745], ["O", "2i", 0.2304, 0.7855, 0.8235], ["O", "2i", 0.2924, 0.0665, 0.9537], ["O", "2i", 0.3016, 0.0284, 0.6013], ["O", "2i", 0.3224, 0.4457, 0.9568], ["O", "2i", 0.3342, 0.6557, 0.5875], ["O", "2i", 0.3619, 0.3141, 0.7248], ["O", "2i", 0.4128, 0.3889, 0.2467], ["O", "2i", 0.4192, 0.0067, 0.2379]], "relaxed_in": "r²SCAN", "starting_structure": "a guess, made by putting other elements into another crystal's structure, and relaxing or resizing it with learned potentials"}, "ground_state": {"method": "r²SCAN", "program": "dft", "energy_above_hull_meV_per_atom": 0, "magnetic_order": "none"}, "notes_on_the_results": {"notes": ["By Löwdin's projections, O1's p orbital along the axis of Vzz holds 1.41 electrons, and the two across it 1.79 each on average; O2's p orbital along the axis of Vzz holds 1.39 electrons, and the two across it 1.78 each on average; O4's p orbital along the axis of Vzz holds 1.40 electrons, and the two across it 1.78 each on average. These counts move charge from anions to cations, so they compare only between sites with like neighbours, and to about 0.03 electron. In our tests such counts followed large changes of a gradient, but not always those of about 10%.", "Where the asymmetry is near 1, Vzz's sign and axis say little."]}, "run_times": {"this_property": ["r²SCAN single point with electric field gradients (36 atoms, 90 k-points): 31 s on 16 vCPUs (AMD EPYC).", "r²SCAN single point (36 atoms, 90 k-points): 51 s on 16 vCPUs (AMD EPYC).", "Together these used 22 vCPU-minutes."]}}